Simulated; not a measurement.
{"formula": "C17H13ClN4O", "space_group": "P-1", "property": "refractive index and optical absorption", "method": {"name": "r²SCAN+rVV10 by independent particles, moved to HSE06's gap, without excitons, local fields, phonons or spin–orbit coupling", "program": "dft", "known_error": "In our tests on three crystals of molecules or rare-gas atoms the refractive index was 6 to 9% too high, partly because their relaxed cells are denser than the measured ones."}, "notes": ["Local fields, which are strong in a molecule or a molecular ion, would lower the index most along its bonds, and can halve the birefringence, though they hardly changed a carbonate's.", "The onsets rest on HSE06's gap, which is too narrow in such crystals, and leave out excitons, which lower a real edge and so take back much of that error, or reverse it. In our two tests, that gap lay 0.3 and 0.4 eV above the measured edge of absorption.", "Coordinates of k are in the reciprocal axes of the conventional cell.", "The remaining notes are on the crystal's structure and ground state.", "In a crystal of molecules, the gap in r²SCAN+rVV10 was typically 35 to 45% narrower than by G₀W₀ in our tests."], "structure": {"cell": {"a": 8.594, "b": 9.775, "c": 10.09, "alpha": 112.06, "beta": 92.5, "gamma": 111.13}, "sites": [["C", "2i", 0.0209, 0.0344, 0.2889], ["C", "2i", 0.1246, 0.929, 0.7149], ["C", "2i", 0.1273, 0.3689, 1.0042], ["C", "2i", 0.1417, 0.4126, 0.6688], ["C", "2i", 0.1691, 0.8912, 0.8275], ["C", "2i", 0.1849, 0.3835, 0.7893], ["C", "2i", 0.2185, 0.9272, 0.605], ["C", "2i", 0.2391, 0.4046, 0.5646], ["C", "2i", 0.2618, 0.3269, 0.0254], ["C", "2i", 0.3076, 0.8493, 0.8303], ["C", "2i", 0.3284, 0.3448, 0.8], ["C", "2i", 0.3482, 0.807, 0.9465], ["C", "2i", 0.3588, 0.8885, 0.6104], ["C", "2i", 0.3653, 0.3136, 0.9229], ["C", "2i", 0.3807, 0.3665, 0.573], ["C", "2i", 0.4034, 0.8504, 0.7212], ["C", "2i", 0.4245, 0.338, 0.6896], ["H", "2i", 0.0325, 0.4418, 0.6612], ["H", "2i", 0.0472, 0.3815, 0.0847], ["H", "2i", 0.095, 0.8935, 0.912], ["H", "2i", 0.1347, 0.6749, 0.1843], ["H", "2i", 0.1819, 0.9556, 0.5178], ["H", "2i", 0.2496, 0.8525, 0.274], ["H", "2i", 0.287, 0.3063, 0.1206], ["H", "2i", 0.2695, 0.8125, 0.0288], ["H", "2i", 0.4315, 0.8854, 0.525], ["H", "2i", 0.4543, 0.3603, 0.4885], ["H", "2i", 0.4214, 0.7332, 0.1362], ["H", "2i", 0.464, 0.6886, 0.3046], ["H", "2i", 0.5131, 0.8211, 0.7256], ["O", "2i", 0.2533, 0.7469, 0.2404], ["N", "2i", 0.086, 0.396, 0.8912], ["N", "2i", 0.1415, 0.0081, 0.2929], ["N", "2i", 0.4732, 0.7648, 0.9514], ["N", "2i", 0.4977, 0.2714, 0.9364], ["Cl", "2i", 0.1897, 0.4453, 0.4183]], "relaxed_in": "r²SCAN+rVV10", "starting_structure": "a measured one from the Crystallography Open Database"}, "values": {"refractive_index_at_long_wavelengths": 1.94, "electronic_permittivity": 3.86, "refractive_index_at_589_nm": 2.09, "refractive_index_at_589_nm_by_polarisation": {"at 48° from b": 1.54, "at 39° from c": 2.07, "at 42° from b": 2.65}, "birefringence_at_long_wavelengths": 0.805, "birefringence_at_589_nm": 1.116, "abbe_number": 5.5, "onset_of_direct_absorption_at_1_per_μm_eV": 2.77, "onset_above_band_gap_eV": 0.05, "onset_of_direct_absorption_at_10_per_μm_eV": 2.95, "direct_absorption_at_589_nm_per_μm": 0, "efficiency_of_an_ideal_solar_cell_0.5_μm_thick_by_direct_absorption_percent": 7.4}, "ground_state": {"method": "r²SCAN+rVV10", "program": "dft", "energy_above_hull_meV_per_atom": 275, "magnetic_order": "none"}, "notes_on_the_results": {"notes": ["Every transition is moved up by 0.64 eV, which makes the least direct gap 2.77 eV, as in HSE06. The band gap in HSE06 is 2.73 eV, and without phonons nothing is absorbed between the two.", "The transition across r²SCAN+rVV10's least direct gap, at a point near k = (0.26, 0.2, −0.25), is weak: its Kane energy 2|p|²/m is 0.40 eV, as a mean over polarisations. The first transition at that point whose mean Kane energy is 1 eV or more lies 0.78 eV higher.", "Some polarisation reaches 1 per μm at 2.77 eV, and at 3.84 eV all of them do, a spread of 1.07 eV. The first polarisation lies at 39° from b and the last at 31° from b, 69° apart.", "Up to 10 eV, the mean ε₂, smoothed by 0.1 eV, has 5 peaks, of which the lowest in energy and the most prominent are 4.5 at 3.2 eV, 2.7 at 4.2 eV, 4.8 at 5.2 eV and 1.7 at 9.1 eV.", "The mean indices, the absorption, its onsets and the efficiency are from n and k averaged over the three principal polarisations, whose permittivities are the eigenvalues of the complex tensor. The electronic permittivity is the mean of those eigenvalues in the static limit, and so needn't be the mean index squared.", "Sunlight (AM1.5G) offers 3.7 mA/cm² above the band gap of 2.73 eV, of which a film 500 nm thick on a mirror, with no reflection at its front, absorbs 3.3. With only the radiative loss of a perfect absorber with that gap, a film's efficiency would be 7.4%."]}, "run_times": {"this_property": ["HSE06 single point with band energies (72 atoms, 12 k-points, bands at 8 k-points): 59 s on 32 vCPUs (Intel Xeon).", "r²SCAN+rVV10 single point with independent-particle optics (72 atoms, 36 k-points, 288 bands, k·p interpolation between the k-points): 2.8 min on 16 vCPUs (Intel Xeon).", "r²SCAN+rVV10 single point with independent-particle optics (72 atoms, 36 k-points, 1 k-point for the optics, 93 empty bands): 55 s on 16 vCPUs (Intel Xeon).", "Together these used 90 vCPU-minutes."]}}